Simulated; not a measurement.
{"formula": "Pt6Sn2B", "space_group": "C2/m", "property": "Bader charges", "method": {"name": "r²SCAN, with Bader's analysis of the density", "program": "our DFT code", "known_error": "In our tests on over 100 crystals, our DFT code's and VASP's mean charges of an element differed by 0.01 e in the median, and by about 0.3 e at most, in perchlorates, where our DFT code's match a calculation with all the electrons."}, "notes": ["A Bader charge is not an oxidation state: in a salt it's usually smaller, and in an alloy it also counts how the atoms share the space.", "Our own script averages the atoms' charges, and gives any maximum of the density on a bond between two like atoms of a non-metal or metalloid to those atoms.", "Electrons between the atoms, as in an electride, count as an atom's unless the density has a maximum there.", "The values leave out spin–orbit coupling."], "structure": {"cell": {"a": 9.681, "b": 5.592, "c": 5.825, "beta": 113.22}, "sites": [["Pt", "4i", 0.2786, 0, 0.2415], ["Pt", "8j", 0.0371, 0.2533, 0.2788], ["Sn", "4i", 0.2207, 0, 0.7362], ["B", "2a", 0, 0, 0]], "relaxed_in": "r²SCAN", "starting_structure": "a calculated one from the Alexandria database"}, "values": {"mean_charges_e": {"Pt": -0.47, "Sn": 1.14, "B": 0.53}, "mean_basin_volumes_Å3": {"Pt": 18.2, "Sn": 14.9, "B": 5.8}}, "ground_state": {"method": "r²SCAN", "program": "our DFT code", "energy_above_hull_meV_per_atom": 79, "magnetic_order": "none"}, "run_times": {"this_property": ["Our DFT code, r²SCAN single point with Bader charges (9 atoms, 675 k-points): 14 s on 16 vCPUs (AMD EPYC)."]}}